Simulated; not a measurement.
{"formula": "Ti2TaSb", "space_group": "P4/mmm", "property": "relaxed structure and formation energy", "method": {"name": "r²SCAN", "program": "dft", "known_error": "On compounds other than oxides and halides in our tests, it missed measured formation enthalpies by 0.06 eV per atom and volumes by 1.6% on average. Its competing phases and elements may have used any of our builds. Put on one zero, their energies agreed within 0.13 meV per atom in nine of ten, but about one magnetic run in fifty ended in another state."}, "notes": ["A learned potential took the relaxation's first steps, and DFT finished it. No distortion of lower symmetry was looked for, except any that an order of spins or orbitals brings, so the crystal may be unstable against one.", "The values with spin–orbit coupling rest on a further run, with no atom moved and the spins started along c. All the others leave it out.", "The hull is built from a list of measured and predicted phases of these elements, in the same method. Most of those were relaxed by a learned potential and then loosely by DFT, which in a few left the potential's cell as it was.", "In our tests the cohesive energies of 22 transition metals missed by 0.4 eV per atom on average, and a compound carries its elements' errors in proportion.", "The states at the Fermi level are averaged over about 0.1 eV.", "The formation energy is relative to ω-Ti (lower in r²SCAN than its usual form), bcc Ta and rhombohedral Sb.", "Our list of phases has no other structure of this formula, so none was compared."], "caution": "Some of these results are doubtful; see the notes after them.", "values": {"formation_energy_eV_per_atom": -0.355, "energy_above_hull_meV_per_atom": 60, "cohesive_energy_eV_per_atom": 5.32, "band_gap_eV": 0.0, "states_at_fermi_level_per_eV_per_atom": 0.66, "unenhanced_sommerfeld_coefficient_mJ_per_K2_per_mol_of_atoms": 1.56, "density_g_per_cm3": 9.19, "volume_Å3_per_atom": 17.99, "magnetic_order": "ferromagnetic", "kind_of_order_is_decided_in_this_method": false, "net_moment_μB_per_formula_unit": 0.29, "formation_energy_with_spin_orbit_eV_per_atom": -0.353, "band_gap_with_spin_orbit_eV": 0.0, "states_at_fermi_level_with_spin_orbit_per_eV_per_atom": 0.67, "dimensions_of_bonding": 3, "is_polar": false, "nearest_neighbours_Å": {"Ti–Ta": 2.86, "Ti–Sb": 2.88}, "neighbours": {"Ti": "4 Ta at 2.86 Å, 4 Sb at 2.88 Å and 6 Ti (1 at 2.95, 1 at 3.04 and 4 at 3.47 Å)", "Ta": "8 Ti at 2.86 Å, 2 Sb at 2.99 Å and 4 Ta at 3.47 Å", "Sb": "8 Ti at 2.88 Å and 2 Ta at 2.99 Å"}, "shortest_distances_of_other_pairs_Å": {"Sb–Sb": 3.47}, "lowest_mixture_of_other_formulas": [{"formula": "Ti2Sb", "space_group": "Cmce", "share_of_atoms": 0.75, "formation_energy_eV_per_atom": -0.551, "structure_is_from": "our own calculations"}, {"formula": "Ta", "space_group": "P-42_1m", "share_of_atoms": 0.25, "formation_energy_eV_per_atom": -0.01, "lies_below_the_elements_reference": true, "structure_is_from": "the Materials Project"}], "energy_above_that_mixture_meV_per_atom": 60}, "structure": {"cell": {"a": 3.466, "c": 5.989}, "sites": [["Ti", "2g", 0, 0, 0.2462], ["Ta", "1c", 0.5, 0.5, 0], ["Sb", "1d", 0.5, 0.5, 0.5]], "relaxed_in": "r²SCAN", "before_relaxation": {"source": "a calculated one from the Alexandria database", "space_group": "P4/mmm", "cell": {"a": 3.474, "c": 6.016}, "sites": [["Ti", "2g", 0, 0, 0.2449], ["Ta", "1c", 0.5, 0.5, 0], ["Sb", "1d", 0.5, 0.5, 0.5]]}}, "notes_on_the_results": {"notes": ["The magnetic order is undecided, since the lowest states are too close to rank with confidence. DFT often gives a metal weak moments that the real one lacks, so this one's may not be real."]}, "run_times": {"relaxation_and_ground_state": ["The learned potential PET-MAD, first guess at the structure, which DFT may not use (4 atoms): 11 s on 4 vCPUs (Intel Xeon).", "r²SCAN single point, 11 runs: from 5 s (4 atoms, 392 k-points, light settings) to 20 s (8 atoms, 196 k-points, spin-polarised, light settings) on 4 vCPUs (AMD EPYC), summing to 2.1 min.", "r²SCAN relaxation (4 atoms, 512 k-points, 5 steps): 8 s on 4 vCPUs (AMD EPYC).", "r²SCAN relaxation, 2 runs (4 atoms, 3,072 k-points): 15 s (5 steps) and 34 s (spin-polarised, 6 steps) on 16 vCPUs (AMD EPYC).", "r²SCAN single point with band energies (4 atoms, 3,072 k-points, bands at 269 k-points, spin-polarised): 13 s on 16 vCPUs (AMD EPYC).", "r²SCAN single point with density of states (4 atoms, 2,000 k-points, spin-polarised): 26 s on 4 vCPUs (AMD EPYC).", "r²SCAN+SOC single point with density of states (4 atoms, 2,000 k-points): 23 s on 16 vCPUs (AMD EPYC).", "Together these used 34 vCPU-minutes."]}}